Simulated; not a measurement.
{"formula": "LaAu3Ga2", "space_group": "C2/m", "property": "electric field gradients and quadrupole couplings", "method": {"name": "r²SCAN", "program": "dft", "known_error": "These runs use's own PAW data, which differ from the ground state's."}, "notes": ["The gradients are for atoms at rest. Vzz is the tensor's principal value of largest size. A coupling is the size of eQVzz/h, for the isotope's tabulated quadrupole moment Q (Stone, IAEA, INDC(NDS)-0833, 2021). A site's number counts its element's sites in the structure's order.", "Spin–orbit coupling is left out, which can move the gradients at and beside Au. In our tests it moved some heavy elements' by next to nothing, and Bi's in Bi₂Se₃ by over half."], "caution": "Some of these results are doubtful; see the notes after them.", "values": {"sites": {"La": {"Vzz_1e21_V_per_m2": 5.15, "asymmetry": 0.2, "isotope": "139La", "quadrupole_coupling_size_MHz": 25.6, "highest_NQR_line_MHz": 5.47}, "Au1": {"Vzz_1e21_V_per_m2": 3.02, "asymmetry": 0.27, "Vzz_axis": "towards a neighbouring Ga", "isotope": "197Au", "quadrupole_coupling_size_MHz": 39.9, "highest_NQR_line_MHz": 20.2}, "Au2": {"Vzz_1e21_V_per_m2": 9.67, "asymmetry": 0.63, "Vzz_axis": "along b", "isotope": "197Au", "quadrupole_coupling_size_MHz": 128, "highest_NQR_line_MHz": 68.0}, "Au3": {"Vzz_1e21_V_per_m2": -18.5, "asymmetry": 0.96, "Vzz_axis": "towards a neighbouring Ga", "isotope": "197Au", "quadrupole_coupling_size_MHz": 245, "highest_NQR_line_MHz": 140}, "Ga1": {"Vzz_1e21_V_per_m2": 4.06, "asymmetry": 0.58, "isotope": "69Ga", "quadrupole_coupling_size_MHz": 16.8, "highest_NQR_line_MHz": 8.85}, "Ga2": {"Vzz_1e21_V_per_m2": -2.28, "asymmetry": 0.06, "isotope": "69Ga", "quadrupole_coupling_size_MHz": 9.41, "highest_NQR_line_MHz": 4.71}}}, "structure": {"cell": {"a": 16.885, "b": 4.419, "c": 7.496, "beta": 117.17}, "sites": [["La", "4i", 0.1507, 0, 0.2218], ["Au", "4i", 0.0349, 0, 0.7081], ["Au", "4i", 0.3193, 0, 0.0634], ["Au", "4i", 0.3792, 0, 0.4929], ["Ga", "4i", 0.191, 0, 0.7063], ["Ga", "4i", 0.4878, 0, 0.1518]], "relaxed_in": "r²SCAN", "starting_structure": "a calculated one from the Alexandria database"}, "ground_state": {"method": "r²SCAN", "program": "dft", "energy_above_hull_meV_per_atom": 58, "magnetic_order": "none"}, "notes_on_the_results": {"notes": ["By Löwdin's projections in the DFT code, Au1's d orbitals hold 9.64 electrons, and dxy + dx²−y² − (dxz + dyz)/2 − dz² is +0.01, with z along the axis of Vzz; Au2's d orbitals hold 9.62 electrons, and dxy + dx²−y² − (dxz + dyz)/2 − dz² is −0.04, with z along the axis of Vzz; Au3's d orbitals hold 9.61 electrons, and dxy + dx²−y² − (dxz + dyz)/2 − dz² is +0.04, with z along the axis of Vzz. These counts move charge from anions to cations, so they compare only between sites with like neighbours, and to about 0.03 electron. A positive imbalance makes Vzz more positive, but uneven p orbitals, which aren't counted, often outweigh it.", "The gradient at Au1, Au2 and Au3 is less sure than the known error says. Those of linear gold(I) were 11 to 38% too small, and those of square-planar gold(III) up to 1.9 mm/s off, most of all where the measured one is near zero.", "At La, Ga1 and Ga2, a coarser mesh of k-points may change the gradient by up to a quarter, or by 0.04 × 10²¹ V/m² where it is small.", "Where the asymmetry is near 1, Vzz's sign and axis say little.", "The remaining notes are on the crystal's structure and ground state.", "Another structure of this formula, one from Alexandria in space group C2/m too but with its atoms arranged differently, lies 45 meV per atom below the crystal."]}, "run_times": {"this_property": ["r²SCAN single point with electric field gradients (12 atoms, 972 k-points): 76 s on 16 vCPUs (Intel Xeon).", "r²SCAN single point with electric field gradients on a coarser k-mesh as a check (12 atoms, 384 k-points): 2.5 min on 4 vCPUs (Intel Xeon).", "r²SCAN single point (12 atoms, 384 k-points): 39 s on 16 vCPUs (Intel Xeon).", "Together these used 41 vCPU-minutes."]}}